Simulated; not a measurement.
{"film": "amorphous In–Ga–Zn oxide (In:Ga:Zn = 1:1:2)", "defect": "a proton", "series": "Protons in whole cells of amorphous In–Ga–Zn oxides, from film to film", "method": "Plane-wave PAW DFT in our DFT code, at the one k-point (¼, ¼, ¼) and at the film's own fixed lattice. r²SCAN found the structures, with the middle of a smooth cutoff at 330 eV in the searches and then at 540 eV. HSE06, DD-PBE0 and HISS are single points at those structures, at 510 eV. DD-PBE0 has 1/ε∞ = 0.28 of exact exchange, by the film's calculated ε∞, and HISS is a double range-separated hybrid. An even number of electrons was relaxed without spin, and then tested for a lower magnetic state in r²SCAN, but not in the hybrids. \"HSE06, relaxed\" has each structure converged again in HSE06. The search alone was at the k-point (½, ½, ½). A site is named by the metals about its O in the perfect film. The proton was relaxed from three starts on every O, and from more on the lower ones, with no anneal of the film. The hydride was relaxed in holes throughout the cell, and again about the lowest. A minimum or a hop wasn't kept if its atoms that move over 0.5 Å are 20 or more, and form a chain across the cell, and so join their own images. A glass can relax for good when it's disturbed. So at low or limiting minima the defect was undone and the film relaxed, and any gain of over 0.05 eV was added back there, and at each minimum that is nearer to that film than to the first. That test can miss a gain, so a low site may still owe some of its depth to one. It can also find a gain that a form hadn't taken, which puts that form too high. At −1, H was also searched throughout the cell as a hydroxyl beside two electrons that metals trap, mostly by drawing two metals together as the O between them made way. That search was at (¼, ¼, ¼), and passed over any form whose undoing left the glass itself lower. Each such form has its own correction for images. It had no hops, so how fast it arises is unknown. The table's energies are r²SCAN single points at 540 eV on the search's structures. An O's lowest minimum may also be one that the search for hops came upon, and the low sites were searched hardest. The cell's lowest were relaxed again at 540 eV. A linear fit of ours, of the hybrids' energies to interatomic distances, then picked any further minima of charge +1 that a hybrid might put under the lowest, and up to three of those were converged too. One was passed over if it lay in another relaxed film, or if its own or a neighbour's undoing showed a gain in r²SCAN, or by that fit one of over half its depth in a hybrid. No value is the fit's. A formation energy has the Fermi level at the same method's conduction edge, with the atoms at rest, counts O from ½O₂ and H from ½H₂, and has Kumagai and Oba's correction for a charge's images, as the mean over the cell's converged structures at that charge. The level is the Fermi level at which the lowest forms that were found at the two charges tie, wherever they lie in the cell. It's counted from that edge, so one in the gap is negative. Lengths, charges and harmonic wavenumbers are r²SCAN's. In, Ga and Zn count as bonded to O within 2.65, 2.35 and 2.5 Å, and to H within 2.45, 2.2 and 2.25. A bond to O is broken or made if it passes that by 0.15 Å on both sides.", "film's_making": "The film is modelled by 8 cubic, periodic and stoichiometric cells of 162 atoms, with no surface and no hydrogen of their own. A learned potential cooled each from a melt, at 30 K/ps from 1,900 to 700 K, at no pressure. Most compositions were cooled more slowly, but those like this one then tend to crystallise. r²SCAN relaxed the cells to zero pressure, though a cube keeps a shear stress of about 1 GPa, and aged them: it put a vacancy (neutral, and +2) or a proton at each O, or a hydride beside each metal atom, relaxed, undid that and relaxed again, and kept any form that was over 0.04 eV lower with no O–O or metal–metal bond. A wider search can still find lower ones. A sputtered or ALD film isn't made so, and its structure may differ.", "known_errors": "In six cells of different compositions, r²SCAN's search for the proton went on with more starts at every O and about 70% more hops, which lowered the lowest site in one, by 0.06 eV. An anneal by a learned potential, of 32 ps at up to 900 K, then led to a deeper site in two, by 0.12 and 0.18 eV (9 and 15% of the long-range barrier), or in all six, by up to 0.5, if changes that span the cell count. None of those cells was of lowered density. Some of a site's depth in a hybrid may be a gain of the film's that r²SCAN lacks. The remaining tests were of defects at single sites in such films. Forms in five compositions were relaxed again in cells eight times as large, in r²SCAN at the lower cutoff and with no new search. Some bare vacancies then gave their electrons to the band, and fell by 0.4 to 1.5 eV (30% of r²SCAN's gap or more), so the small cell can hold forms that a film wouldn't. They were all three neutral ones whose filled level lay within 0.3 eV of the conduction edge, three of 13 from there to 0.7, and seven of nine at +1 within 0.6, but none of 13 deeper forms. With electrons kept at the defect, 39 levels moved by 0.05 eV (root mean square; 4% of that gap), and 81 formation energies by 0.06, but 20 others, in which more than five atoms move over 0.5 Å, by 0.18 (15%). At the same structures, 16 r²SCAN levels differed in VASP by 0.04 eV, and 40 formation energies by 0.07 (root mean squares; 3 and 5% of the gap). From each method's conduction edge, 29 levels lay on average 0.57 eV higher in r²SCAN than in the RPA with G₀W₀'s edge, and 0.40 higher in HSE06 (19 and 14% of G₀W₀'s gap). DD-PBE0's and HISS's differed from the RPA's by 2 and 5% of it (root mean squares), though their gaps are 17% wider. Those tests were made before the hydroxyl was searched at −1. With about twice the starts its energy stayed within 0.05 eV at 17 of 24 sites, fell at six, by up to 0.3 eV (about 25% of r²SCAN's gap), and rose at one, by 0.4. A site then also starts from the whole cell's other minima, which lowered about one in eight, by a median of 0.3 eV and up to 1.2. Others may be missed by as much. In cells eight times as large, 20 forms with two electrons trapped beside one H were relaxed again too. Five of the nine whose filled level lay over r²SCAN's conduction edge or within 0.3 eV of it gave them to the band, but none of 11 deeper ones. With their electrons kept, their levels moved by 0.05 eV (root mean square; 3% of r²SCAN's gap). With the hydroxyl, 13 r²SCAN levels differed in VASP by 0.02 eV (2% of the gap), and 11 lay on average 0.57 eV over the RPA's, HSE06's 0.36 over, DD-PBE0's 0.04 under and HISS's 0.06 over (19, 12, 1 and 2% of G₀W₀'s gap). The correction for images puts its whole charge at the H, which by a model of two point charges lowers its level by about 0.02 eV.", "lab_check": "We found no measured thermodynamic level or formation energy of this defect in an amorphous film, so those and their trends with composition are unchecked. r²SCAN and HSE06 make H a shallow donor in crystalline ZnO, In₂O₃ and β-Ga₂O₃, as H or muonium is observed to be, while DD-PBE0 and HISS put its (+1/−1) level 0.3 eV under β-Ga₂O₃'s conduction edge. In dense amorphous InGaZnO₄ each method makes the lowest H⁺ stabler than the lowest H⁻ up to the conduction edge, in all eight cells, and in HSE06 no neutral atom was stable at any of 58 sites, as measured carriers and muons imply. A hydroxyl beside two trapped electrons, which was searched after that check, is stabler than the cell's lowest H⁺ at the edge in one of them in DD-PBE0 and HISS, and in none in r²SCAN or HSE06. With no bar set, H⁻'s filled level there (at the 50 or so sites where it stood out from the valence band) was on average 27% shallower in HSE06 than a measured state that grows with H but may be OH's, and 3 to 6% deeper in HISS and DD-PBE0. Five of hydrogen's harmonic wavenumbers in crystalline ZnO and In₂O₃ were 5.3% from measured ones in r²SCAN (root mean square, with the stretches' anharmonicity taken out), which just misses our bar of 5%. HSE06's gap of amorphous InGaZnO₄ is 21% under measured ones, and DD-PBE0's and HISS's are 8 to 9% over.", "cell": {"name": "cell 3", "atoms": "In18 Ga18 Zn36 O90", "side_Å": 12.61, "film's_density_g/cm³": 5.67, "defects_per_cm³": "5e+20"}, "table_in_r²SCAN": {"columns": "the O and its metals; and at its lowest minimum, H's distances to that O and to the next in Å, the furthest move of an atom of the film in Å, and the energy. Energies are in eV, over the table's lowest.", "rows": ["72 Zn4 1.005 1.70 1.4 0.97", "73 GaZn3 1.003 1.74 0.8 0.83", "74 GaZn2 0.988 1.77 0.4 0.07", "75 Ga2Zn 0.969 2.70 0.6 0.79", "76 InZn3 0.984 1.81 1.3 0.10", "77 GaZn2 0.976 2.26 0.5 0.39", "78 InZn3 0.994 1.77 0.9 0.57", "79 In2GaZn 0.971 2.41 0.9 1.15", "80 Ga2Zn 0.982 1.84 1.0 0.49", "81 In2Ga 0.977 2.57 0.2 1.31", "82 In2Ga 1.027 1.58 0.4 0.72", "83 InGa2Zn 1.007 1.74 1.2 0.86", "84 Zn4 0.975 2.05 1.6 0.37", "85 In2Zn 0.977 2.12 1.0 0.80", "86 In2GaZn 0.992 1.84 0.8 0.77", "87 Ga2Zn 1.030 1.58 0.6 0.92", "88 InZn3 0.968 2.25 0.7 0.79", "89 InZn3 0.978 1.93 1.0 1.18", "90 InGaZn2 0.982 1.84 0.8 0.87", "91 In3Zn 0.986 1.72 0.5 1.23", "92 Ga2Zn2 0.998 1.79 1.5 0.90", "93 GaZn3 1.007 1.68 0.9 1.40", "94 In2GaZn 0.968 2.24 0.7 0.56", "95 InGaZn 1.032 1.51 0.8 0.68", "96 In2Zn2 1.018 1.62 0.7 1.24", "97 GaZn3 0.968 2.45 1.2 0.72", "98 InGaZn2 0.967 2.44 1.0 0.97", "99 InGa2 0.972 2.51 0.3 0.68", "100 In2Zn2 0.976 2.12 1.5 0.82", "101 In3Ga 0.995 1.79 1.1 1.34", "102 InGaZn 0.992 1.60 1.1 0.30", "103 In2GaZn 1.001 1.73 0.5 1.19", "104 InGaZn 0.981 2.10 0.2 0.12", "105 GaZn3 0.999 1.77 0.6 1.42", "106 In3Zn 0.991 1.74 0.5 1.62", "107 In2Zn2 0.973 2.20 1.0 1.14", "108 InGaZn 0.988 1.77 1.4 0.50", "109 In2Zn2 0.987 1.92 1.1 0.97", "110 Ga2Zn 0.976 2.38 0.3 0.80", "111 InZn2 0.988 1.95 0.5 0.19", "112 GaZn2 0.996 1.71 0.3 0.08", "113 Ga2Zn 0.986 1.77 0.4 1.28", "114 Zn4 0.977 1.95 1.2 0.50", "115 In2Ga 0.977 1.95 0.8 0.32", "116 InGaZn2 0.973 2.19 0.4 1.29", "117 In2Zn 1.011 1.54 0.4 0.29", "118 GaZn3 1.034 1.50 0.8 0.68", "119 In2Ga 1.010 1.63 0.2 1.03", "120 InZn2 1.011 1.58 1.6 0.25", "121 InGa2Zn 1.014 1.66 0.5 1.62", "122 InGaZn2 1.000 1.63 0.7 0.77", "123 GaZn3 0.989 1.76 1.2 0.47", "124 GaZn3 0.996 1.77 1.0 0.73", "125 GaZn2 0.980 1.91 1.5 0.60", "126 InGaZn2 0.971 2.06 0.4 1.00", "127 InGaZn2 0.980 1.95 1.2 0.48", "128 In2Ga 0.985 2.11 0.5 1.02", "129 In4 0.975 2.03 0.5 1.16", "130 InGaZn 0.973 2.16 0.3 0.98", "131 Ga2Zn2 0.993 1.99 1.1 1.74", "132 Ga2Zn 0.995 1.82 0.9 0.83", "133 In2Zn2 0.978 2.02 0.5 1.19", "134 InGaZn 0.993 1.80 0.4 0.84", "135 InGa2Zn 0.999 1.68 0.7 1.12", "136 InGaZn 0.989 1.94 1.0 1.28", "137 InGa2 0.986 1.71 0.9 0.92", "138 InZn3 0.978 2.04 0.9 0.64", "139 In2GaZn 0.993 1.70 1.4 1.06", "140 InZn2 0.978 2.06 0.4 0.80", "141 GaZn3 0.989 1.74 1.3 0.49", "142 InGaZn 0.982 1.89 0.3 0.21", "143 Ga3 1.015 1.49 0.7 0.71", "144 InZn3 0.968 2.43 0.8 1.11", "145 In2Zn2 0.988 1.86 0.3 1.00", "146 InZn3 0.969 2.56 0.7 0.55", "147 GaZn3 0.981 1.83 1.1 0.64", "148 In2Zn2 0.978 1.92 0.7 0.81", "149 In2Zn2 0.990 1.79 1.4 0.43", "150 In2GaZn 0.992 1.75 1.5 0.48", "151 Ga2Zn2 1.057 1.48 0.7 0.87", "152 Ga2Zn 1.006 1.72 0.9 0.57", "153 In3Zn 0.974 2.34 0.6 1.42", "154 In2GaZn 1.038 1.50 0.6 1.49", "155 InGaZn2 0.996 1.70 0.4 0.42", "156 In2Zn 0.983 1.91 1.4 0.00", "157 Zn4 0.968 2.71 1.2 0.39", "158 In3Zn 0.982 2.06 1.2 1.10", "159 GaZn2 0.969 2.02 1.1 0.41", "160 GaZn3 1.001 1.66 1.2 0.24", "161 GaZn2 0.982 1.90 1.1 0.39"], "mean_eV": 0.79, "standard_deviation_eV": 0.39, "mean_by_metals_eV": {"GaZn2": "0.32 at 6 sites", "In2Zn": "0.37 at 3 sites", "InZn2": "0.41 at 3 sites", "Zn4": "0.56 at 4 sites", "InGaZn": "0.61 at 8 sites", "InZn3": "0.71 at 7 sites", "GaZn3": "0.76 at 10 sites", "Ga2Zn": "0.81 at 7 sites", "InGaZn2": "0.83 at 7 sites", "In2Ga": "0.88 at 5 sites", "In2Zn2": "0.95 at 8 sites", "In2GaZn": "0.96 at 7 sites", "Ga2Zn2": "1.17 at 3 sites", "InGa2Zn": "1.20 at 3 sites", "In3Zn": "1.34 at 4 sites"}}, "cell's_gap_eV": {"r²SCAN": 1.29, "HSE06": 2.4, "DD-PBE0": 3.38, "HISS": 3.33, "HSE06, relaxed": 2.46}, "lowest_at_charge_+1": [{"site": "O 156 (In2Zn)", "its_metals_in_the_perfect_film_(and_how_many_O_each_has)": "Zn at 1.90 Å (4 O), In at 2.14 Å (5 O), In at 2.15 Å (5 O)", "hydrogen_is": "a hydroxyl", "hydrogen": [{"nearest_O_Å": 0.982, "next_O_Å": 1.92, "between_those_O_Å": 2.89, "nearest_O's_metals": "Zn at 1.95 Å (4 O), In at 2.25 Å (6 O)", "Bader_charge_e": 0.6}], "H's_wavenumbers_cm⁻¹": [3410, 1072, 853], "film's_change": {"furthest_move": "Zn by 1.44 Å", "move_over_0.5_Å": "2 Zn, 1 In and 2 O", "bonds_broken": "1 In–O and 3 Zn–O", "bonds_made": "3 In–O and 4 Zn–O"}, "atoms_within_3.5_Å_xyz": "H 0.00 0.00 0.00; O 0.17 0.60 -0.76; O -0.49 -1.41 1.21; Zn 1.20 2.08 -0.03; In -1.76 0.68 -1.92; In 1.30 -2.53 0.60; O -2.76 -0.67 -0.72; O 0.48 2.20 1.96; In -2.59 -0.80 1.36; O 2.90 -0.99 0.19; O 1.21 -2.60 -1.54; O -2.28 1.15 2.04; In 2.57 -0.87 -1.92", "formation_energy_eV": {"r²SCAN": -1.13, "HSE06": -0.87, "DD-PBE0": -0.46, "HISS": -0.48, "HSE06, relaxed": -0.81}}, {"site": "O 74 (GaZn2)", "its_metals_in_the_perfect_film_(and_how_many_O_each_has)": "Ga at 1.82 Å (4 O), Zn at 1.89 Å (4 O), Zn at 2.03 Å (4 O)", "hydrogen_is": "a hydroxyl", "hydrogen": [{"nearest_O_Å": 0.989, "next_O_Å": 1.77, "between_those_O_Å": 2.63, "nearest_O's_metals": "Ga at 1.88 Å (4 O), Zn at 1.95 Å (4 O)", "Bader_charge_e": 0.62}], "H's_wavenumbers_cm⁻¹": [3271, 1113, 772], "film's_change": {"furthest_move": "Zn by 0.43 Å", "bonds_broken": "1 Zn–O"}, "atoms_within_3.5_Å_xyz": "H 0.00 0.00 0.00; O 0.16 0.24 -0.95; O -0.44 -1.32 1.09; Ga -1.51 -0.16 -1.72; Zn 1.22 -0.63 2.00; Zn 1.19 1.83 -1.40; Zn -0.58 -2.49 -0.45; O -2.66 0.16 -0.34; O 1.08 1.28 2.12; Zn 2.30 -1.48 -0.79; Ga -1.96 -1.11 2.16; O -2.06 0.78 2.35; O -1.53 -1.95 -2.15; Zn -2.65 1.96 0.41; O 2.84 -1.39 1.04; O 1.17 -2.83 -1.44; Zn -0.59 2.00 2.68", "formation_energy_eV": {"r²SCAN": -1.06, "HSE06": -0.89, "DD-PBE0": -0.5, "HISS": -0.59, "HSE06, relaxed": -0.85}}, {"site": "O 112 (GaZn2)", "its_metals_in_the_perfect_film_(and_how_many_O_each_has)": "Ga at 1.84 Å (5 O), Zn at 1.91 Å (4 O), Zn at 1.97 Å (4 O)", "hydrogen_is": "a hydroxyl", "hydrogen": [{"nearest_O_Å": 0.996, "next_O_Å": 1.71, "between_those_O_Å": 2.58, "nearest_O's_metals": "Ga at 1.93 Å (5 O), Zn at 2.06 Å (4 O), Zn at 2.29 Å (4 O)", "Bader_charge_e": 0.62}], "H's_wavenumbers_cm⁻¹": [3142, 1144, 959], "film's_change": {"furthest_move": "Zn by 0.32 Å"}, "atoms_within_3.5_Å_xyz": "H 0.00 0.00 0.00; O -0.12 -0.82 0.55; O 0.67 0.60 -1.46; Zn -0.28 -2.04 -1.10; Zn 1.75 -0.01 1.59; Ga -1.65 -0.63 1.72; O -2.20 0.70 -0.88; Ga -0.98 0.39 -2.24; Zn 2.33 -0.69 -1.30; O -1.66 1.26 1.87; O 1.47 1.85 1.67; O -1.20 -1.38 -2.73; O 3.16 -0.81 0.48; Zn 1.51 2.26 -1.91; Zn -0.24 2.54 2.17; Zn -2.26 2.51 -0.17; O 1.51 -2.31 -1.97", "formation_energy_eV": {"r²SCAN": -1.05, "HSE06": -0.9, "DD-PBE0": -0.5, "HISS": -0.59, "HSE06, relaxed": -0.85}}, {"site": "O 76 (InZn3)", "its_metals_in_the_perfect_film_(and_how_many_O_each_has)": "Zn at 1.92 Å (5 O), Zn at 1.98 Å (5 O), Zn at 2.01 Å (4 O), In at 2.19 Å (5 O)", "hydrogen_is": "a hydroxyl", "hydrogen": [{"nearest_O_Å": 0.984, "next_O_Å": 1.81, "between_those_O_Å": 2.79, "nearest_O's_metals": "Zn at 1.93 Å (4 O), Zn at 2.05 Å (5 O), Zn at 2.06 Å (4 O)", "Bader_charge_e": 0.61}], "H's_wavenumbers_cm⁻¹": [3344, 1042, 976], "film's_change": {"furthest_move": "In by 1.30 Å", "move_over_0.5_Å": "1 In and 1 Zn", "bonds_broken": "2 In–O and 2 Zn–O", "bonds_made": "2 In–O and 3 Zn–O"}, "atoms_within_3.5_Å_xyz": "H 0.00 0.00 0.00; O -0.55 0.55 -0.60; O 0.77 -1.04 1.26; Zn 0.73 1.91 -1.09; O 2.26 0.63 -1.02; Zn -2.19 1.28 0.40; Zn -0.50 -0.12 -2.55; In 0.93 -2.51 -0.28; O 0.35 -1.73 -2.12; In -1.00 -0.85 2.51; O -1.39 1.18 2.24; O -2.52 -1.23 1.05; Ga 2.20 -0.75 2.45", "formation_energy_eV": {"r²SCAN": -1.03, "HSE06": -0.88, "DD-PBE0": -0.49, "HISS": -0.62, "HSE06, relaxed": -0.82}}], "lowest_H⁻_at_charge_−1,_from_156_starts": [{"hydrogen_is": "H on metal", "hydrogen": [{"nearest_O_Å": 2.528, "its_metals": "Zn at 1.54 Å (3 O), In at 1.97 Å (5 O)", "Bader_charge_e": -0.41}], "H's_wavenumbers_cm⁻¹": [1998, 544, 453], "film's_change": {"furthest_move": "O by 1.49 Å", "move_over_0.5_Å": "2 O, 2 Zn and 1 In", "bonds_broken": "5 Zn–O", "bonds_made": "4 In–O and 5 Zn–O"}, "atoms_within_3.5_Å_xyz": "H 0.00 0.00 0.00; Zn 1.25 0.73 0.51; In -1.30 -0.89 -1.18; O 0.27 -2.31 -1.00; O -2.29 0.97 -0.90; O 0.50 0.85 2.54; O -0.47 -0.07 -2.96; O 1.64 2.66 0.76; In -2.81 1.19 1.13; O -1.37 2.75 1.09; O 3.21 0.66 0.27; O -0.74 -2.74 1.78; O -0.31 2.85 -1.75; O -2.82 -2.00 -0.19; O -2.32 -0.22 2.57", "formation_energy_eV": {"r²SCAN": 1.1, "HSE06": 1.01, "DD-PBE0": 0.56, "HISS": 0.54, "HSE06, relaxed": 0.98}}, {"hydrogen_is": "H on metal", "hydrogen": [{"nearest_O_Å": 2.316, "its_metals": "Zn at 1.58 Å (3 O), Ga at 1.86 Å (4 O)", "Bader_charge_e": -0.44}], "H's_wavenumbers_cm⁻¹": [1811, 791, 694], "film's_change": {"furthest_move": "Zn by 0.67 Å", "move_over_0.5_Å": "1 Zn", "bonds_broken": "1 Zn–O"}, "atoms_within_3.5_Å_xyz": "H 0.00 0.00 0.00; Zn -0.35 -1.07 1.11; Ga 1.55 0.50 -0.89; O 0.29 0.31 -2.28; O 1.63 1.75 0.51; Zn -0.09 2.01 1.64; O 2.24 -1.27 -0.49; O -0.31 0.24 2.72; O -1.87 -2.06 0.49; O -2.07 1.85 0.79; In -0.26 -1.63 -2.70; O 0.98 -2.32 1.97; Ga 2.62 -1.69 1.27", "formation_energy_eV": {"r²SCAN": 1.18, "HSE06": 1.01, "DD-PBE0": 0.58, "HISS": 0.57, "HSE06, relaxed": 0.98}}], "level_(+1/−1)_with_H⁻_alone_at_−1,_from_the_conduction_edge_eV": {"r²SCAN": 1.12, "HSE06": 0.95, "DD-PBE0": 0.53, "HISS": 0.58, "HSE06, relaxed": 0.91}, "methods_agree_on_its_sign": true, "lowest_hydroxyls_beside_two_trapped_electrons_at_charge_−1,_from_405_starts": [{"hydrogen_is": "a hydroxyl", "hydrogen": [{"nearest_O_Å": 0.979, "next_O_Å": 2.0, "between_those_O_Å": 2.91, "nearest_O's_metals": "Ga at 1.92 Å (4 O), Zn at 2.08 Å (5 O), In at 2.55 Å (5 O)", "Bader_charge_e": 0.6}], "trapped_electrons": {"of_the_highest_filled_level": "In with 4 O has 22% (and gains 0.72 e), In with 5 O has 14% (and gains 0.40 e)", "closest_of_those_metals": "In–In at 2.84 Å, against 3.48 in the perfect film"}, "H's_wavenumbers_cm⁻¹": [3483, 964, 815], "film's_change": {"furthest_move": "O by 1.65 Å", "move_over_0.5_Å": "1 O", "bonds_broken": "1 In–O", "bonds_made": "1 Zn–O"}, "atoms_within_3.5_Å_xyz": "H 0.00 0.00 0.00; O 0.71 -0.67 -0.06; O -1.34 1.12 0.96; Zn 0.33 -1.80 1.64; Ga 2.53 -0.08 -0.21; Zn 0.79 1.51 2.16; Ga -1.32 2.62 -0.14; O -1.14 -2.65 0.73; O 2.50 1.21 1.08; In 0.51 -1.85 -2.31; O 0.53 -0.31 3.02; O -0.49 2.51 -1.78; In 0.42 0.91 -2.98; O 0.50 3.11 0.92", "formation_energy_eV": {"r²SCAN": 0.81, "HSE06": 0.57, "DD-PBE0": 0.17, "HISS": 0.28, "HSE06, relaxed": 0.54}, "notes": ["The film doesn't go back once this form is undone, but in r²SCAN stays 0.14 eV over where it began, which could hide a gain of its own."]}, {"hydrogen_is": "a hydroxyl", "hydrogen": [{"nearest_O_Å": 0.968, "next_O_Å": 2.3, "between_those_O_Å": 2.85, "nearest_O's_metals": "Zn at 2.05 Å (4 O), Ga at 2.06 Å (5 O), Zn at 2.25 Å (5 O)", "Bader_charge_e": 0.53}], "trapped_electrons": {"of_the_highest_filled_level": "In with 4 O has 15% (and gains 0.49 e), In with 4 O has 14% (and gains 0.46 e)", "closest_of_those_metals": "In–In at 2.90 Å, against 3.47 in the perfect film"}, "H's_wavenumbers_cm⁻¹": [3691, 895, 725], "film's_change": {"furthest_move": "O by 1.13 Å", "move_over_0.5_Å": "1 O", "bonds_broken": "2 In–O", "bonds_made": "1 Zn–O"}, "atoms_within_3.5_Å_xyz": "H 0.00 0.00 0.00; O -0.16 0.78 -0.55; Zn 1.43 1.74 0.32; O 1.46 0.32 1.74; Ga -2.06 1.08 0.18; Zn -0.92 -0.48 -2.25; O -2.32 -0.56 -0.76; O -1.56 0.51 1.96; Zn 1.25 -1.67 1.52; O 2.82 0.88 -0.80; O -0.64 -2.41 -1.84; Zn 0.11 0.48 3.06; In -1.68 -2.69 0.05; O 0.38 -3.15 0.76; Zn 1.83 0.96 -2.53; O 1.00 -0.68 -3.19", "formation_energy_eV": {"r²SCAN": 0.97, "HSE06": 0.82, "DD-PBE0": 0.46, "HISS": 0.73, "HSE06, relaxed": 0.76}, "notes": ["Here, in r²SCAN and HSE06, the highest filled level lies over the conduction edge or within 0.3 eV of it, so in a larger cell the band may take its electrons."]}, {"hydrogen_is": "a hydroxyl", "hydrogen": [{"nearest_O_Å": 0.996, "next_O_Å": 1.7, "between_those_O_Å": 2.69, "nearest_O's_metals": "Zn at 1.95 Å (4 O), Zn at 2.13 Å (4 O), In at 2.22 Å (6 O)", "Bader_charge_e": 0.6}], "trapped_electrons": {"of_the_highest_filled_level": "In with 4 O has 24% (and gains 0.74 e), Zn with 4 O has 15% (and gains 0.28 e)", "closest_of_those_metals": "In–Zn at 2.65 Å, against 3.21 in the perfect film"}, "H's_wavenumbers_cm⁻¹": [3101, 1205, 1022], "film's_change": {"furthest_move": "O by 1.65 Å", "move_over_0.5_Å": "1 O and 1 Ga", "bonds_broken": "1 In–O and 1 Ga–O", "bonds_made": "1 In–O and 1 Ga–O"}, "atoms_within_3.5_Å_xyz": "H 0.00 0.00 0.00; O 0.78 0.19 -0.59; O -1.42 -0.09 0.93; Zn 0.97 2.04 0.01; Zn 2.01 -1.29 0.31; O 0.49 -2.40 -0.49; In 0.05 -1.00 -2.32; Ga -1.91 1.65 0.47; O -0.76 2.50 -0.73; O -1.82 -1.43 -1.55; Ga -0.97 -0.71 2.58; Ga -1.41 -2.58 -0.14; O 1.07 2.12 1.96; O 0.48 -1.78 2.59; In 2.62 0.41 2.24", "formation_energy_eV": {"r²SCAN": 1.1, "HSE06": 0.86, "DD-PBE0": 0.47, "HISS": 0.61, "HSE06, relaxed": 0.82}, "notes": ["Here, in r²SCAN, the highest filled level lies over the conduction edge or within 0.3 eV of it, so in a larger cell the band may take its electrons."]}], "that_level_with_the_lower_of_H⁻_and_a_hydroxyl_beside_two_trapped_electrons_eV": {"r²SCAN": 0.97, "HSE06": 0.74, "DD-PBE0": 0.34, "HISS": 0.45, "HSE06, relaxed": 0.7}, "methods_agree_on_that_one's_sign": true, "notes": ["The defect was undone at 41 minima of charge +1, and gains of up to 0.13 eV were added back at 1 of all 342."], "run_times": ["rough r²SCAN relaxations of a search, in our DFT code, 180 runs (162 to 163 atoms): 99 to 3,708 s each on 4 vCPUs (AMD EPYC, Intel Xeon).", "r²SCAN single points at the search's sites, with the search for lower states, in our DFT code, 4 runs (163 atoms): 62 to 94 s each on one H200.", "r²SCAN relaxation and single point, in our DFT code, 8 runs (163 atoms): 13 to 25 s each on one H200.", "single points in HSE06, DD-PBE0, HISS, with the search for lower states, in our DFT code, 20 runs (162 to 163 atoms): 37 to 84 s each on one H200.", "HSE06 relaxation and single point, in our DFT code, 9 runs (162 to 163 atoms): 21 to 33 s each on one H200.", "r²SCAN relaxation and single point, in our DFT code, 5 runs (162 to 163 atoms): 172 to 338 s each on 8 vCPUs (AMD EPYC, Intel Xeon).", "rough r²SCAN relaxations of a search, in our DFT code (162 atoms): 47 s on 8 vCPUs (AMD EPYC).", "single points in r²SCAN, HSE06, DD-PBE0, HISS, with the search for lower states, in our DFT code (162 atoms): 102 s on one H200.", "single points in HSE06, with the search for lower states, in our DFT code (162 atoms): 33 s on one H200.", "the whole cell's rough r²SCAN force constants, by finite differences, in our DFT code, 17 runs (163 atoms): 113 to 180 s each on one H200.", "r²SCAN saddle search and single point, in our DFT code, 11 runs (163 atoms): 12 to 23 s each on one H200.", "HSE06 saddle search and single point, in our DFT code, 11 runs (163 atoms): 28 to 47 s each on one H200.", "the molecule H₂ in each method, in our DFT code (2 atoms): 43 s on one H200.", "r²SCAN saddle search and single point, in our DFT code, 6 runs (163 atoms): 183 to 227 s each on 8 vCPUs (AMD EPYC).", "single points in HSE06, DD-PBE0, HISS, with the search for lower states, in our DFT code, 9 runs (163 atoms): 38 to 58 s each on one H100.", "HSE06 saddle search and single point, in our DFT code, 6 runs (163 atoms): 26 to 58 s each on one H100.", "the whole cell's rough r²SCAN force constants, by finite differences, in our DFT code, 6 runs (163 atoms): 116 to 159 s each on one H100.", "r²SCAN force constants by finite differences, in our DFT code, 8 runs (163 atoms): 10 to 23 s each on one H200.", "HSE06 relaxation and single point, in our DFT code, 3 runs (163 atoms): 27 to 34 s each on one H100.", "r²SCAN force constants by finite differences, in our DFT code, 3 runs (163 atoms): 301 to 659 s each on 8 vCPUs (AMD EPYC, Intel Xeon)."]}